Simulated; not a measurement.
{"formula": "ZrTa3Nb4", "space_group": "P4/mmm", "property": "plasma frequency and Fermi velocity", "method": {"name": "r²SCAN", "program": "The DFT code and BoltzTraP2 26.3.1", "known_error": "In our tests on 28 metals, its plasma frequencies missed the measured ones by 13% in the median and were mostly too high, most of all in the magnets Fe and FeSn, at 1.7 and 2.6 times the measured."}, "notes": ["BoltzTraP2 interpolated the bands from 354 irreducible k-points. The sums over the Fermi surface are at 300 K, without spin–orbit coupling. The plasma frequency is Drude's, unscreened. All electrons are taken to have one mean free path λ, which isn't calculated. Correlations that make electrons heavier are left out."], "values": {"plasma_frequency_eV": 7.2, "rms_fermi_velocity_1e5_m_per_s": 4.92, "resistivity_times_mean_free_path_1e-16_ohm_m2": 4.99, "lowest_plasma_frequency_eV": 7.05, "highest_plasma_frequency_eV": 7.28, "resistivity_times_mean_free_path_along_best_axis_1e-16_ohm_m2": 4.92, "resistivity_times_mean_free_path_along_worst_axis_1e-16_ohm_m2": 5.15}, "structure": {"cell": {"a": 4.703, "c": 6.709}, "sites": [["Zr", "1a", 0, 0, 0], ["Ta", "1b", 0, 0, 0.5], ["Ta", "1c", 0.5, 0.5, 0], ["Ta", "1d", 0.5, 0.5, 0.5], ["Nb", "4i", 0, 0.5, 0.2587]], "relaxed_in": "r²SCAN", "starting_structure": "a calculated one from the Alexandria database"}, "ground_state": {"method": "r²SCAN", "program": "dft", "energy_above_hull_meV_per_atom": 58, "magnetic_order": "none"}, "notes_on_the_results": {"notes": ["The plasma frequency is 7.28 eV in the ab plane and 7.05 along c, with a root mean square of 7.20. On their own k-mesh, these sums have 1.52 states per eV and atom at the Fermi level.", "The resistivity times λ is 4.92 × 10⁻¹⁶ Ω m² in the ab plane and 5.15 along c, with a harmonic mean of 4.99."]}, "run_times": {"this_property": ["r²SCAN single point with band energies, 2 runs (8 atoms, 294 k-points): 14 s (bands at 144 k-points) and 15 s (bands at 60 k-points) on 4 vCPUs (AMD EPYC).", "r²SCAN single point with band energies, 3 runs (8 atoms, 294 k-points): from 9 s (bands at 354 k-points) to 12 s (bands at 320 k-points) on 16 vCPUs (AMD EPYC), summing to 32 s.", "BoltzTraP2, band interpolation and Boltzmann transport, 3 runs (8 atoms): from 8 s (11 bands, 60 irreducible k-points) to 10 s (11 bands, 354 irreducible k-points) on 4 vCPUs (Intel Xeon), summing to 27 s.", "Together these used 12 vCPU-minutes."]}}